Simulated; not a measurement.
{"formula": "Lu3Ni7B2", "space_group": "P6_3/mmc", "property": "optical response and colour of a metal", "method": {"name": "r²SCAN", "program": "dft", "known_error": "In our tests on 21 metals, its reflectance near 633 nm missed the measured one by 4 percentage points in the median, but by 19 to 28 in copper, TiN and AuAl₂, and in an earlier test by 38 in VN."}, "notes": ["The spectrum is that of independent particles, without local fields or spin–orbit coupling. The free electrons' damping isn't calculated, but taken as 0.1 eV. The transitions between bands are smeared by 0.1 eV, and their lifetimes, which would smooth peaks and dips, are left out.", "A reflectance is a flat surface's at normal incidence, and the colour is that of its mirror reflection in daylight. They and ε are means over polarisations. The film is free-standing and has that mean ε, and the sunlight is AM1.5G. The sphere is far smaller than the wavelength, and a value for a range is a mean over photon energy.", "The lowest plasmon is taken as the first energy at which ε₁ rises through zero with an ε₂ under 2, or under 5 if that zero is sharp. The strongest peak of energy loss can lie far higher. Over 8 eV ε₁ often grazes zero, so the plasmon can be many eV wide, and another zero could have counted. Its energy hasn't been tested against measurement."], "structure": {"cell": {"a": 4.972, "c": 14.088}, "sites": [["Lu", "2c", "1/3", "2/3", 0.25], ["Lu", "4f", "1/3", "2/3", 0.0328], ["Ni", "2a", 0, 0, 0], ["Ni", "12k", 0.1657, 0.3314, 0.6478], ["B", "2b", 0, 0, 0.25], ["B", "2d", "1/3", "2/3", 0.75]], "relaxed_in": "r²SCAN", "starting_structure": "a calculated one from the Materials Project"}, "values": {"unscreened_plasma_energy_of_free_electrons_eV": 2.96, "least_unscreened_plasma_energy_over_polarisations_eV": 2.47, "polarisation_of_plasmon_and_onset": "along c", "lowest_plasmon_eV": 10.93, "interband_onset_eV": null, "reflectance_percent": {"450 nm": 52, "550 nm": 57, "633 nm": 60, "650 nm": 60}, "permittivity_at_633_nm": {"ε1": -5.3, "ε2": 23}, "interband_ε2": {"0.5 eV": 45, "0.75 eV": 63, "1 eV": 53, "1.25 eV": 39, "1.5 eV": 33, "2 eV": 22, "3 eV": 12, "5 eV": 7.5}, "plasmonic_quality_−ε1/ε2_at_633_nm": 0.23, "colour_CIELAB": {"L*": 80, "a*": 2, "b*": 5, "C*": 5}, "sunlight_absorbed_by_an_opaque_piece_percent": 39, "daylight_through_a_10_nm_film_percent": 24, "width_of_hyperbolic_range_eV": 0.0, "absorption_of_a_small_sphere_in_water_um2_per_um3": {"400 to 700 nm": 17, "700 to 1350 nm": 4.2}, "mean_interband_ε2_from_800_to_2500_nm": 48}, "ground_state": {"method": "r²SCAN", "program": "dft", "energy_above_hull_meV_per_atom": 0, "magnetic_order": "none"}, "notes_on_the_results": {"notes": ["The free electrons' plasma energy is 2.96 eV (2.5 across c and 3.8 along c). The plasmon is given for light polarised along c, where the crystal conducts best. That polarisation's ε₁ first rises through zero at 0.54 eV, but with an ε₂ of 70 that is too damped to count as a plasmon. The lowest zero that is sharp, or has little loss, is the plasmon at 10.93 eV.", "Up to 8 eV, the mean ε₂ of the transitions between bands has a local peak of 62 at 0.8 eV. For light polarised along c, the ε₂ of the transitions between bands is already over 1 at 0.3 eV, the lowest energy that is looked at, so no onset is given. A clear window, in which it stays under 1 just above the plasmon, is looked for only where the plasmon lies under 5 eV.", "At 633 nm, depending on the polarisation, it reflects 58% across c and 65% along c, a contrast of 8 points by the unrounded values.", "The absorption of a small sphere of it in water has no strong, clear peak between 0.5 and 5 eV, but rises to 69 μm² per μm³ by 5 eV. The sphere's plasmon needs ε₁ near −3.5 and a small ε₂.", "From 7.06 eV to 8 eV, the highest that is looked at, ε₁ is negative for one polarisation and positive for another, and that is the widest of several such stretches. But to count as hyperbolic it has to be larger in size than ε₂ in both, and no such range is 0.05 eV wide. Within that stretch it comes nearest at 7.32 eV, where ε is 0.29 + 4.4i across c and −1.3 + 3.8i along c."]}, "run_times": {"this_property": ["r²SCAN single point with independent-particle optics (24 atoms, 243 k-points, 406 bands, k·p interpolation between the k-points): 5.3 min on 4 vCPUs (AMD EPYC)."]}}